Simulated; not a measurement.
{"formula": "Ca3Cd4ZnO8", "space_group": "C2/m", "property": "spin–orbit splittings at the band edges", "method": {"name": "r²SCAN with spin–orbit coupling", "program": "dft", "known_error": "In our tests on 11 semiconductors with no atom heavier than tellurium, r²SCAN's split-off energies were typically 5% under the measured ones (in Carrier and Wei, arXiv:cond-mat/0403409), while its gaps are usually too narrow, and its spin splittings have had only one test against measurement (Sakano et al., arXiv:1205.3005)."}, "notes": ["The bands, and so the gap, were made self-consistent with spin–orbit coupling, with no atom moved.", "The crystal has an inversion, which with time reversal keeps every level twofold, so no band's spins are split.", "The remaining notes are on the crystal's structure and ground state.", "The gap of an oxide of Zn, Cd, In or tetravalent Sn in r²SCAN is often half the real one."], "structure": {"cell": {"a": 11.456, "b": 6.626, "c": 6.593, "beta": 124.48}, "sites": [["Ca", "2a", 0, 0, 0], ["Ca", "4f", 0.25, 0.25, 0.5], ["Cd", "2c", 0, 0, 0.5], ["Cd", "2d", 0, 0.5, 0.5], ["Cd", "4e", 0.25, 0.25, 0], ["Zn", "2b", 0, 0.5, 0], ["O", "4i", 0.2385, 0, 0.7384], ["O", "4i", 0.2478, 0, 0.2496], ["O", "8j", 0.0006, 0.2684, 0.2329]], "relaxed_in": "r²SCAN", "starting_structure": "a calculated one from the Alexandria database"}, "values": {"r²SCAN_gap_without_the_coupling_eV": 1.55, "r²SCAN_gap_with_the_coupling_eV": 1.55, "valence_top_at": "Γ", "conduction_bottom_at": "Γ", "valence_spin_splitting_meV": 0, "valence_spin_splitting_coefficient_α_eV_Å": 0, "conduction_spin_splitting_meV": 0, "conduction_spin_splitting_coefficient_α_eV_Å": 0}, "ground_state": {"method": "r²SCAN", "program": "dft", "energy_above_hull_meV_per_atom": 46, "magnetic_order": "none"}, "notes_on_the_results": {"notes": ["Without the coupling, neither edge is a threefold level that lies clear of the other bands, so no split-off energy is given."]}, "run_times": {"this_property": ["r²SCAN+SOC single point with band energies (16 atoms, 48 k-points, with a search for the band edges over many further k-points): 9 s on 16 vCPUs (AMD EPYC)."]}}